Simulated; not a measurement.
{"formula": "Gd2B5", "space_group": "P2_1/c", "property": "orbital make-up of the electronic states", "method": {"name": "r²SCAN, with Löwdin's projections of the states", "program": "our DFT code", "known_error": "In our tests on 61 crystals, our DFT code and VASP agreed within 0.05 eV on a centre and 1 point on a share nine times in ten, but another choice of orbitals often changes a share by 10 to 60% of itself, and typically moves a centre by 0.1 eV, or by 0.3 for an early metal's d and 0.7 for a metal's p."}, "notes": ["Our DFT code projects the states on free atoms' orbitals, made orthogonal by Löwdin's method, and our own script averages over energy, so counts and shares are approximate.", "A shell's centre is the mean energy of the middle 80% of its filled states, over all its element's atoms, and its marks are the means around their 10% and 90% points. Its count includes its share of the bonds, so a formally empty shell has one too.", "r²SCAN puts Gd's filled 4f states about 3 eV too high, and its empty ones too low.", "Energies are from the Fermi level, and states are counted down to −12 eV, or −17 for Gd 5d and B 2p. A shell may have gaps between its marks, so its centre is a mean and needn't be a level. Weight in a distant band can pull a mark far out, and the centre too.", "Densities of states are of both spins, and are converged to about 5%, except beside narrow peaks and in dips. Those at the Fermi level are averaged over about 0.1 eV, so beside a steep edge they take in its tail.", "The rest of the states lies in shells that aren't named, such as most elements' outer s, or in no orbital, as between the atoms. Most metals' empty p shells aren't projected on, so their neighbours' counts and shares take in part of that weight.", "The d shell of Gd is wide enough to take in part of the neighbours' states, so its weight in the filled states and at the Fermi level can be too high.", "These states are calculated without spin–orbit coupling, which would split Gd 4f.", "The remaining notes are on the crystal's structure and ground state.", "r²SCAN can choose the wrong magnetic order in a metal."], "values": {"filled_shells": {"Gd 5d": {"electrons_per_atom": 2.0, "centre_eV": -3.0, "lower_mark_eV": -8.9, "upper_mark_eV": -0.5}, "Gd 4f": {"electrons_per_atom": 7.0, "centre_eV": -4.91, "lower_mark_eV": -5.1, "upper_mark_eV": -4.6}, "B 2p": {"electrons_per_atom": 2.4, "centre_eV": -4.61, "lower_mark_eV": -10.0, "upper_mark_eV": -1.5}}, "states_at_the_fermi_level_per_eV_per_atom": 0.16, "mean_states_per_eV_per_atom_in_ranges_from_the_fermi_level": {"−1.5 to 0 eV": 0.28, "−0.3 to 0 eV": 0.16, "0 to 0.3 eV": 0.19, "0 to 1.5 eV": 0.23}, "shares_at_the_fermi_level_percent": {"Gd 5d": 59, "B 2p": 29, "Gd 4f": 4, "the rest": 8}, "states_at_the_fermi_level_per_eV_per_atom_of_its_element": {"Gd 5d": 0.33, "Gd 4f": 0.021, "B 2p": 0.067}}, "structure": {"cell": {"a": 7.126, "b": 7.163, "c": 7.178, "beta": 102.23}, "sites": [["Gd", "4e", 0.2317, 0.191, 0.1301], ["Gd", "4e", 0.2399, 0.6844, 0.2569], ["B", "4e", 0.0775, 0.5069, 0.9298], ["B", "4e", 0.3157, 0.5016, 0.9623], ["B", "4e", 0.4971, 0.1728, 0.4603], ["B", "4e", 0.4972, 0.5386, 0.8266], ["B", "4e", 0.4996, 0.5901, 0.5902]], "relaxed_in": "r²SCAN", "starting_structure": "a measured one from the Crystallography Open Database"}, "ground_state": {"method": "r²SCAN", "program": "our DFT code", "energy_above_hull_meV_per_atom": 0, "magnetic_order": "antiferromagnetic"}, "notes_on_the_results": {"notes": ["Within 1.5 eV of the Fermi level the density of states, per eV and atom and averaged over about 0.1 eV, is highest (0.41) at the upper end of that range. Within 1.5 eV of the Fermi level it is lowest (0.12) at the lower end of that range."]}, "run_times": {"this_property": ["Our DFT code, r²SCAN single point with density of states (28 atoms, 5×5×5 k-mesh, 900-point k-mesh for the density of states, spin-polarised): 11 min on 16 vCPUs (AMD EPYC)."]}}